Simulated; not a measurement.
{"formula": "In2Te3", "space_group": "P-3m1", "property": "orbital make-up of the electronic states", "method": {"name": "r²SCAN+rVV10, with Löwdin's projections of the states", "program": "our DFT code", "known_error": "In our tests on 61 crystals, our DFT code and VASP agreed within 0.05 eV on a centre and 1 point on a share nine times in ten, but another choice of orbitals often changes a share by 10 to 60% of itself, and typically moves a centre by 0.1 eV, or by 0.3 for an early metal's d and 0.7 for a metal's p."}, "notes": ["Our DFT code projects the states on free atoms' orbitals, made orthogonal by Löwdin's method, and our own script averages over energy, so counts and shares are approximate.", "A shell's centre is the mean energy of the middle 80% of its filled states, over all its element's atoms, and its marks are the means around their 10% and 90% points. Its count includes its share of the bonds, so a formally empty shell has one too.", "Energies are from the Fermi level, and states are counted down to −17 eV. A shell may have gaps between its marks, so its centre is a mean and needn't be a level. Weight in a distant band can pull a mark far out, and the centre too.", "Densities of states are of both spins, and are converged to about 5%, except beside narrow peaks and in dips. Those at the Fermi level are averaged over about 0.1 eV, so beside a steep edge they take in its tail.", "The rest of the states lies in shells that aren't named, such as most elements' outer s, or in no orbital, as between the atoms.", "These states are calculated without spin–orbit coupling, which would split In 5p and Te 5p."], "caution": "The crystal's structure or ground state is in some doubt; see the notes after the results.", "structure": {"cell": {"a": 4.254, "c": 10.039}, "sites": [["In", "2d", "1/3", "2/3", 0.1958], ["Te", "1a", 0, 0, 0], ["Te", "2d", "1/3", "2/3", 0.6558]], "relaxed_in": "r²SCAN+rVV10", "starting_structure": "a calculated one from the Alexandria database"}, "values": {"filled_shells": {"In 5s": {"electrons_per_atom": 1.2, "centre_eV": -5.55, "lower_mark_eV": -10.2, "upper_mark_eV": -2.8}, "In 5p": {"electrons_per_atom": 1.8, "centre_eV": null, "lower_mark_eV": null, "upper_mark_eV": -1.2}, "Te 5s": {"electrons_per_atom": 1.7, "centre_eV": -10.64, "lower_mark_eV": -11.7, "upper_mark_eV": -6.6}, "Te 5p": {"electrons_per_atom": 4.3, "centre_eV": -2.13, "lower_mark_eV": -5.1, "upper_mark_eV": -0.4}}, "states_at_the_fermi_level_per_eV_per_atom": 0.37, "mean_states_per_eV_per_atom_in_ranges_from_the_fermi_level": {"−1.5 to 0 eV": 0.77, "−0.3 to 0 eV": 0.61, "0 to 0.3 eV": 0.22, "0 to 1.5 eV": 0.21}, "shares_at_the_fermi_level_percent": {"Te 5p": 84, "In 5s": 7, "In 5p": 5, "Te 5s": 1, "the rest": 2}, "states_at_the_fermi_level_per_eV_per_atom_of_its_element": {"In 5s": 0.069, "In 5p": 0.05, "Te 5s": 0.009, "Te 5p": 0.52}}, "ground_state": {"method": "r²SCAN+rVV10", "program": "our DFT code", "energy_above_hull_meV_per_atom": 63, "magnetic_order": "none"}, "notes_on_the_results": {"notes": ["Part of In 5p lies far down, among the s bands, which pull its lower mark down to −11.1 eV, and can pull its centre too, which comes out at −4.53 eV, so neither is given as a value.", "Within 1.5 eV of the Fermi level the density of states, per eV and atom and averaged over about 0.1 eV, is highest (0.92) at the lower end of that range. Within 1.5 eV of the Fermi level it is lowest (0.14) at +0.30 eV.", "The remaining notes are on the crystal's structure and ground state.", "The crystal lies 63 meV per atom above another structure of this formula, one from our own calculations in space group Cc."]}, "run_times": {"this_property": ["Our DFT code, r²SCAN+rVV10 single point with density of states (5 atoms, 400 k-points, 2,268-point k-mesh for the density of states): 24 s on 16 vCPUs (Intel Xeon)."]}}